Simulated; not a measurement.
{"property": "core-level binding energies and their shifts (XPS)", "surface": "hydroxylated α-Al₂O₃(0001), with 15.3 bridging OH per nm²", "species": "Mo(NtBu)2(NMe2)2 (bis(tert-butylimido)bis(dimethylamido)molybdenum), adsorbed whole. No atom of it is within bonding distance of the surface, and it has no ordinary hydrogen bond.", "structure_from": "r²SCAN+rVV10 in our DFT code relaxed it, after a search with a learned potential. It's the lowest structure found in which the adsorbate stays whole, and its reactions, which may lead lower, weren't searched for. In that functional it lies at -1.08 eV from the clean slab and the free adsorbate.", "series": ["Core levels after adsorption of compounds of Mo on hydroxylated α-Al₂O₃(0001), with 15.3 bridging OH per nm², changing the ligands", "Core levels after adsorption of Mo(NtBu)2(NMe2)2 on hydroxylated crystalline oxides, changing the oxide", "Core levels after adsorption of Mo(NtBu)2(NMe2)2 on the metals, nitrides and oxides that meet in selective deposition, changing the surface"], "slab": "The slab was cut from the bulk crystal, with 4 Al–O₃–Al layers, of which the lowest is held. Each outer Al was replaced by three H. Its back is bare and relaxed. Here its cell has 49 Al, 84 O, 51 H, Mo, 12 C and 4 N in all, on 1.37 nm², which makes 0.73 of the added species per nm².", "definition": "A binding energy is the energy that takes one electron out of that atom's core shell, with the other electrons relaxed and the nuclei held, as in the main line of an X-ray photoelectron spectrum (XPS). It counts from the clean face's vacuum level, with the substrate's own lines held where they are on the clean face, as spectra are aligned in practice. A measured spectrum counts from the sample's Fermi level, and so lies several eV lower, so it's the distances between the lines here, the substrate's included, that compare with one. A shift is this line less the other, so that a positive one is a higher binding energy. Its initial-state part is the change in the depth of the shell's Kohn–Sham level without a hole, and its final-state part is the rest, which is negative where the hole is better screened. Satellites, multiplets and vibrations are left out.", "method": "Plane-wave PAW DFT in VASP 6.6.1, in r²SCAN, HSE06 and PBEsol, all on that one structure, with a cutoff of 450 eV, real-space projectors, Gaussian smearing of 0.05 eV, the Γ point, and the Coulomb kernel cut off across the vacuum. The PAW files are Al_GW, O, H, Mo_sv, C and N_GW. Each energy is the difference of two self-consistent total energies, with and without the hole (ΔSCF). The hole is spherical and has no spin, and the rest of the core is frozen. The runs have no spin. The electron leaves the slab. Our own classical correction turns the thin slab, with a hole in every cell, into a thick solid with one hole. It treats the hole as a charge in a layered dielectric (after Komsa and Pasquarello, Phys. Rev. Lett. 110, 095505, 2013), whose permittivity is the slab's own answer to a field in r²SCAN. With a hole the bands' fillings are held, with few or no empty bands, so VASP's warnings of too few bands and of their order are expected. The energy is minimised until a step gains under 3 meV, or for at most 16 steps (twice, if those still gain over 30), in PBEsol from the ground state's orbitals, and then in each other functional from the last one's. That aims at the state which grows out of the ground state, though where the hole pulls an empty level down, electrons can drift into it. Charges are Bader's, from critic2, and count the hole's own. They're only a rough guide to a shift, since a hole makes its atom's basin swell, and the border between two atoms of one element moves easily. So a species' gain of Bader electrons overstates what the hole draws from the slab, most of all where its atom is bonded to the surface. A bond here is a distance within about 0.4 Å of the sum of two covalent radii.", "scale": "", "known_errors": "Our lab check was on OH, water and small molecules on oxides, half of them on TiO₂. r²SCAN missed 14 measured shifts between two lines of one element in one sample by 0.30 eV on average, or 11% of their mean size (HSE06 by 0.31 eV and PBEsol by 0.29 eV), and by 1.1 at most, and had the right sign in 14 of the 14 of 0.2 eV or more. It missed 4 distances between lines of unlike elements by 0.34 eV on average, or 0.16% (HSE06 by 0.26 eV and PBEsol by 0.53 eV), and by 0.5 at most. That met our own marks. It had no case like this one, with such a species on this sort of substrate, so these values' errors may be larger. A transition metal's own line in a compound is less sure: r²SCAN missed 6 measured shifts of Ti, Cr, Fe and Co between gases by 0.45 eV on average, or 18% (HSE06 by 0.30 eV). The scale of Mo and Al is set in a metallic crystal, and carries over to other materials less well. On such scales r²SCAN's binding energies of gases were off from measurements by -0.1 to +0.1 eV for Sn, -1.2 to -0.3 eV for Ti, -1.1 to -0.3 eV for Cr, +0.3 to +0.4 eV for Fe and +0.2 to +0.9 eV for Co (at most 0.3%), and no other element was tested. A distance between such a line and another element's has that error too, and shifts between like compounds should be surer. On the molecules by which we chose the PAW files, r²SCAN's shifts differed on average from those of all-electron PySCF, whose whole core relaxes, by 0.17 eV for Mo (3%; 4 molecules; 0.04 eV in the final-state part alone), 0.04 eV for N (1%; 8 molecules; 0.02 eV in the final-state part alone), 0.05 eV for C (1%; 10 molecules; 0.03 eV in the final-state part alone), 0.15 eV for Al (6%; 6 molecules; 0.09 eV in the final-state part alone) and 0.03 eV for O (2%; 8 molecules; 0.05 eV in the final-state part alone). In tests on a few insulators and semiconductors, a line moved by 0.03 eV on average and 0.16 at most with the holes twice as far apart, at the same coverage (21 holes, in PBEsol); by 0.03 eV on average and 0.10 at most with a thicker slab (9 holes, in PBEsol); by 0.01 eV on average and 0.08 at most with a finer k-mesh (15 holes, in PBEsol); by 0.03 eV on average and 0.13 at most with a cutoff of 600 eV and exact projectors (9 holes, in r²SCAN). Between our thin slabs of one compound, the distance of the substrate's own lines from each other varies by up to about 0.4 eV (0.7 in SrTiO₃). No shift of a surface species from a free molecule was checked against measurements, and such a one also has the error of the face's vacuum level. The lines are for this coverage, and include the field of the species in the other cells. In three PBEsol tests outside metals, a quarter of the coverage moved a line by 0.14 to 0.37 eV, or 14 to 27% of the species' change to the vacuum level. A line also depends on its structure: bonds 0.02 Å shorter moved one molecule's Hf 4f by 0.22 eV.", "substrate": {"about": "Its own lines are of a hole on one atom near the clean slab's middle, which is only 4 Å under its outermost atoms, moved by their initial-state shifts to the mean of that element's atoms there.", "binding_energy_eV": {"Al 2p3/2": {"r²SCAN": 77.52, "HSE06": 77.42, "PBEsol": 77.28}, "O 1s": {"r²SCAN": 534.24, "HSE06": 534.16, "PBEsol": 534.34}}, "standard_deviation_of_those_atoms'_levels_in_r²SCAN_eV": {"Al": 0.13, "O": 0.04}, "electronic_permittivity_in_the_slab's_middle_in_r²SCAN": 3.1, "change_of_the_vacuum_level_from_the_clean_face's_in_r²SCAN_eV": -0.09}, "lines": [{"line": "Mo 3d5/2", "atom": "Mo1", "which_is": "Mo in Mo(NtBu)2(NMe2)2 (which has no bond to the surface), bonded to 4 N", "atoms_like_it_with_itself": 1, "bond_lengths_ang": {"N": [1.76, 1.76, 1.96, 1.97]}, "height_over_the_clean_face's_outermost_heavy_atom_ang": 4.5, "binding_energy_eV": {"r²SCAN": 234.58, "HSE06": 235.16, "PBEsol": 234.21}, "shifts": [{"from": "free Mo(NtBu)2(NMe2)2's Mo bonded to 4 N", "eV": {"r²SCAN": -0.59, "HSE06": -0.6, "PBEsol": -0.63}, "initial-state_part_in_r²SCAN_eV": 0.05, "final-state_part_in_r²SCAN_eV": -0.64}], "in_r²SCAN": {"bader_charge_without_and_with_the_hole_e": [2.22, 1.87], "species'_gain_of_bader_electrons_with_the_hole": 0.06, "correction_for_the_hole's_images_already_included_eV": 2.81}}, {"line": "N 1s", "atom": "N2", "which_is": "N in Mo(NtBu)2(NMe2)2 (which has no bond to the surface), bonded to 2 C and Mo", "atoms_like_it_with_itself": 2, "bond_lengths_ang": {"C": [1.45, 1.45], "Mo": [1.97]}, "height_over_the_clean_face's_outermost_heavy_atom_ang": 3.3, "binding_energy_eV": {"r²SCAN": 402.4, "HSE06": 402.44, "PBEsol": 402.55}, "shifts": [{"from": "free Mo(NtBu)2(NMe2)2's N bonded to 2 C and Mo", "eV": {"r²SCAN": -0.66, "HSE06": -0.68, "PBEsol": -0.7}, "initial-state_part_in_r²SCAN_eV": 0.05, "final-state_part_in_r²SCAN_eV": -0.71}], "in_r²SCAN": {"bader_charge_without_and_with_the_hole_e": [-1.22, -1.17], "species'_gain_of_bader_electrons_with_the_hole": 0.07, "range_of_the_like_atoms'_initial-state_shifts_from_this_one_eV": [0.0, 0.2], "correction_for_the_hole's_images_already_included_eV": 2.77}}, {"line": "C 1s", "atom": "C3", "which_is": "C in Mo(NtBu)2(NMe2)2 (which has no bond to the surface), bonded to 3 H and N", "atoms_like_it_with_itself": 4, "bond_lengths_ang": {"H": [1.09, 1.1, 1.1], "N": [1.45]}, "height_over_the_clean_face's_outermost_heavy_atom_ang": 3.1, "binding_energy_eV": {"r²SCAN": 289.89, "HSE06": 289.91, "PBEsol": 289.82}, "shifts": [{"from": "free Mo(NtBu)2(NMe2)2's C bonded to 3 H and N", "eV": {"r²SCAN": -0.87, "HSE06": -0.87, "PBEsol": -0.92}, "initial-state_part_in_r²SCAN_eV": -0.06, "final-state_part_in_r²SCAN_eV": -0.81}], "in_r²SCAN": {"bader_charge_without_and_with_the_hole_e": [0.33, -0.77], "species'_gain_of_bader_electrons_with_the_hole": 0.06, "range_of_the_like_atoms'_initial-state_shifts_from_this_one_eV": [-0.04, 0.21], "correction_for_the_hole's_images_already_included_eV": 2.73}}, {"line": "N 1s", "atom": "N4", "which_is": "N in Mo(NtBu)2(NMe2)2 (which has no bond to the surface), bonded to C and Mo", "atoms_like_it_with_itself": 2, "bond_lengths_ang": {"C": [1.44], "Mo": [1.76]}, "height_over_the_clean_face's_outermost_heavy_atom_ang": 4.2, "binding_energy_eV": {"r²SCAN": 401.46, "HSE06": 401.56, "PBEsol": 401.63}, "shifts": [{"from": "free Mo(NtBu)2(NMe2)2's N bonded to C and Mo", "eV": {"r²SCAN": -0.61, "HSE06": -0.64, "PBEsol": -0.66}, "initial-state_part_in_r²SCAN_eV": 0.02, "final-state_part_in_r²SCAN_eV": -0.63}], "in_r²SCAN": {"bader_charge_without_and_with_the_hole_e": [-1.18, -1.1], "species'_gain_of_bader_electrons_with_the_hole": 0.06, "correction_for_the_hole's_images_already_included_eV": 2.81}}, {"line": "C 1s", "atom": "C5", "which_is": "C in Mo(NtBu)2(NMe2)2 (which has no bond to the surface), bonded to N and 3 C", "atoms_like_it_with_itself": 2, "bond_lengths_ang": {"N": [1.44], "C": [1.53, 1.53, 1.54]}, "height_over_the_clean_face's_outermost_heavy_atom_ang": 3.9, "binding_energy_eV": {"r²SCAN": 290.37, "HSE06": 290.46, "PBEsol": 290.44}, "shifts": [{"from": "free Mo(NtBu)2(NMe2)2's C bonded to N and 3 C", "eV": {"r²SCAN": -0.63, "HSE06": -0.63, "PBEsol": -0.67}, "initial-state_part_in_r²SCAN_eV": 0.02, "final-state_part_in_r²SCAN_eV": -0.65}], "in_r²SCAN": {"bader_charge_without_and_with_the_hole_e": [0.47, -0.65], "species'_gain_of_bader_electrons_with_the_hole": 0.06, "correction_for_the_hole's_images_already_included_eV": 2.78}}, {"line": "C 1s", "atom": "C6", "which_is": "C in Mo(NtBu)2(NMe2)2 (which has no bond to the surface), bonded to 3 H and C", "atoms_like_it_with_itself": 6, "bond_lengths_ang": {"H": [1.09, 1.09, 1.1], "C": [1.54]}, "height_over_the_clean_face's_outermost_heavy_atom_ang": 3.2, "binding_energy_eV": {"r²SCAN": 289.13, "HSE06": 289.17, "PBEsol": 289.13}, "shifts": [{"from": "free Mo(NtBu)2(NMe2)2's C bonded to 3 H and C", "eV": {"r²SCAN": -0.75, "HSE06": -0.75, "PBEsol": -0.78}, "initial-state_part_in_r²SCAN_eV": 0.01, "final-state_part_in_r²SCAN_eV": -0.76}], "in_r²SCAN": {"bader_charge_without_and_with_the_hole_e": [0.03, -1.1], "species'_gain_of_bader_electrons_with_the_hole": 0.06, "range_of_the_like_atoms'_initial-state_shifts_from_this_one_eV": [-0.15, 0.03], "correction_for_the_hole's_images_already_included_eV": 2.73}}], "agreement_of_the_functionals": {"shifts_whose_sign_they_agree_on": 6, "shifts_whose_sign_they_disagree_on": 0, "their_mean_span": "0.04 eV, or 6% of the shifts' mean size"}, "structure": {"about": "In Å, with z along the outward normal. The atoms with lines are numbered, and the rest of the species and the slab's nearest atoms follow.", "cell_ang": [[12.576, 0.0, 0.0], [-6.288, 10.891, 0.0], [0.0, 0.0, 25.0]], "atoms": ["Mo1 0.00 0.00 0.00", "N2 -1.50 0.51 -1.18", "C3 -1.84 1.90 -1.40", "N4 1.29 1.16 -0.30", "C5 2.53 1.82 -0.60", "C6 -0.01 -3.85 -1.34", "C 1.43 -3.61 0.70", "C 0.98 -2.94 -0.60", "C 2.20 -2.65 -1.49", "N 0.31 -1.71 -0.28", "H 0.57 -3.83 1.33", "H 2.11 -2.95 1.25", "H 1.95 -4.55 0.48", "H -0.36 -3.38 -2.26", "H 0.47 -4.80 -1.58", "H -0.88 -4.05 -0.71", "H 2.95 -2.10 -0.92", "H 1.90 -2.02 -2.33", "H 2.64 -3.58 -1.85", "C 3.40 0.95 -1.51", "C 3.27 2.11 0.71", "C 2.19 3.15 -1.30", "H 3.75 0.07 -0.96", "H 2.82 0.59 -2.37", "H 4.27 1.50 -1.88", "H 2.66 2.74 1.36", "H 3.47 1.17 1.24", "H 4.21 2.61 0.51", "H 1.61 2.99 -2.21", "H 3.11 3.69 -1.55", "H 1.59 3.78 -0.64", "C -2.64 -0.37 -1.40", "H -2.29 2.02 -2.39", "H -2.56 2.27 -0.66", "H -0.95 2.52 -1.34", "H -3.08 -0.16 -2.38", "H -3.42 -0.24 -0.63", "H -2.31 -1.42 -1.37", "C -0.98 -0.91 2.72", "N -0.48 0.17 1.90", "C -0.28 1.38 2.67", "H -1.10 -1.82 2.13", "H -1.95 -0.65 3.16", "H -0.29 -1.12 3.55", "H 0.11 2.18 2.04", "H 0.43 1.21 3.49", "H -1.22 1.72 3.12", "H 2.88 2.31 -3.70", "H 1.31 -3.53 -3.74", "H -2.09 1.59 -4.55", "H 0.13 -5.39 -3.69", "H -3.17 -1.98 -3.73", "H 2.39 0.03 -4.53", "H 3.75 -2.35 -3.69", "H -4.09 2.71 -3.72", "H -1.64 3.91 -3.69", "H 3.99 4.25 -3.72", "H -1.21 -3.07 -4.52", "O -2.85 0.98 -4.55", "O 0.91 -3.24 -4.56", "O 1.64 -0.59 -4.53", "H 4.88 -0.41 -3.72", "H 0.33 1.17 -3.68", "O -3.58 -1.68 -4.55", "O 2.69 2.08 -4.61", "O 0.74 4.08 -4.53", "H -0.78 -0.72 -3.66", "H -5.26 0.82 -3.68", "O -1.81 3.64 -4.59", "O -1.96 -3.69 -4.53", "O 4.50 -0.13 -4.56"]}, "run_times": ["the ground state of a slab in VASP, in PBEsol and then r²SCAN and then HSE06, with its answer to a field (201 atoms): 2,536 s on 16 vCPUs (AMD EPYC).", "a core hole of a slab in VASP, in PBEsol and then r²SCAN and then HSE06, 6 runs (201 atoms): 1,377 to 1,655 s each on 16 vCPUs (AMD EPYC, Intel Xeon)."]}